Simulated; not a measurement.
{"formula": "LaYAlSi", "space_group": "Amm2", "property": "optical response and colour of a metal", "method": {"name": "r²SCAN", "program": "dft", "known_error": "In our tests on 21 metals, its reflectance near 633 nm missed the measured one by 4 percentage points in the median, but by 19 to 28 in copper, TiN and AuAl₂, and in an earlier test by 38 in VN."}, "notes": ["The spectrum is that of independent particles, without local fields or spin–orbit coupling. The free electrons' damping isn't calculated, but taken as 0.1 eV. The transitions between bands are smeared by 0.1 eV, and their lifetimes, which would smooth peaks and dips, are left out.", "A reflectance is a flat surface's at normal incidence, and the colour is that of its mirror reflection in daylight. They and ε are means over polarisations. The film is free-standing and has that mean ε, and the sunlight is AM1.5G. The sphere is far smaller than the wavelength, and a value for a range is a mean over photon energy. The dip is the lowest clear local minimum from 390 to 750 nm, and its place is only rough.", "These are the figures of the magnetic order that is given, and can change much with that order. The plasma energy and colour can be far off if the moments are false. r²SCAN misplaces the f levels of La, so the transitions from or to them are unreliable.", "The lowest plasmon is taken as the first energy at which ε₁ rises through zero with an ε₂ under 2, or under 5 if that zero is sharp. The strongest peak of energy loss can lie far higher. Over 8 eV ε₁ often grazes zero, so the plasmon can be many eV wide, and another zero could have counted. Its energy hasn't been tested against measurement."], "caution": "The crystal's structure or ground state is in some doubt; see the notes after the results.", "values": {"unscreened_plasma_energy_of_free_electrons_eV": 2.82, "least_unscreened_plasma_energy_over_polarisations_eV": 2.12, "polarisation_of_plasmon_and_onset": "along a", "lowest_plasmon_eV": 13.24, "interband_onset_eV": null, "reflectance_percent": {"450 nm": 48, "550 nm": 44, "633 nm": 45, "650 nm": 46}, "permittivity_at_633_nm": {"ε1": 5.7, "ε2": 16}, "dip_in_reflectance": {"wavelength_nm": 550, "reflectance_percent": 44}, "interband_ε2": {"0.5 eV": 26, "0.75 eV": 22, "1 eV": 21, "1.25 eV": 18, "1.5 eV": 15, "2 eV": 15, "3 eV": 15, "5 eV": 8.3}, "colour_CIELAB": {"L*": 73, "a*": 2, "b*": -3, "C*": 4}, "sunlight_absorbed_by_an_opaque_piece_percent": 52, "daylight_through_a_10_nm_film_percent": 29, "width_of_hyperbolic_range_eV": 0.0, "absorption_of_a_small_sphere_in_water_um2_per_um3": {"400 to 700 nm": 13, "700 to 1350 nm": 5.7}, "mean_interband_ε2_from_800_to_2500_nm": 20}, "structure": {"cell": {"a": 4.068, "b": 4.472, "c": 11.273}, "sites": [["La", "2a", 0, 0, 0], ["Y", "2b", 0.5, 0, 0.2822], ["Al", "2b", 0.5, 0, 0.5814], ["Si", "2a", 0, 0, 0.718]], "relaxed_in": "r²SCAN", "starting_structure": "a calculated one from the Alexandria database"}, "ground_state": {"method": "r²SCAN", "program": "dft", "energy_above_hull_meV_per_atom": 32, "magnetic_order": "ferromagnetic", "kind_of_order_is_decided_in_this_method": false}, "notes_on_the_results": {"notes": ["The free electrons' plasma energy is 2.82 eV (3.7 along a, 2.1 along b and 2.3 along c). The plasmon is given for light polarised along a, where the crystal conducts best. That polarisation's ε₁ first rises through zero at 0.84 eV, but with an ε₂ of 21 that is too damped to count as a plasmon. The lowest zero that is sharp, or has little loss, is the plasmon at 13.24 eV.", "Up to 8 eV, the mean ε₂ of the transitions between bands has a local peak of 26 at 0.5 eV. For light polarised along a, the ε₂ of the transitions between bands is already over 1 at 0.3 eV, the lowest energy that is looked at, so no onset is given. A clear window, in which it stays under 1 just above the plasmon, is looked for only where the plasmon lies under 5 eV.", "At 633 nm, depending on the polarisation, it reflects 47% along a, 46% along b and 44% along c, a contrast of 3 points.", "The absorption of a small sphere of it in water has no strong, clear peak between 0.5 and 5 eV, but rises to 55 μm² per μm³ by 5 eV. The sphere's plasmon needs ε₁ near −3.5 and a small ε₂.", "From 3.60 eV to 4.46 eV, ε₁ is negative for one polarisation and positive for another, and that is the widest of several such stretches. But to count as hyperbolic it has to be larger in size than ε₂ in both, and no such range is 0.05 eV wide. Within that stretch it comes nearest at 3.84 eV, where ε is −3.0 + 7.8i along a, 2.0 + 9.5i along b and −0.18 + 9.4i along c.", "The remaining notes are on the crystal's structure and ground state.", "The magnetic order is undecided, since a rougher run with opposed spins, which are slight within the atomic spheres, ended near or below parallel spins and wasn't followed up. DFT often gives a metal weak moments that the real one lacks, so this one's may not be real."]}, "run_times": {"this_property": ["r²SCAN single point with independent-particle optics (4 atoms, 2,048 k-points, 62 bands, k·p interpolation between the k-points, spin-polarised): 85 s on 16 vCPUs (AMD EPYC)."]}}